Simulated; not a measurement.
{"formula": "RbNaNpBr6", "space_group": "P-31c", "property": "relaxed structure and formation energy", "method": {"name": "r²SCAN+rVV10", "program": "dft", "known_error": "On compounds of Pa to Cm in our tests, with or without rVV10, it missed over 50 measured formation enthalpies by 0.07 to 0.08 eV per atom and 147 volumes by 2.2% on average."}, "notes": ["A learned potential took the relaxation's first steps, and DFT finished it. No distortion of lower symmetry was looked for, except any that an order of spins or orbitals brings, so the crystal may be unstable against one.", "The values with spin–orbit coupling rest on a further run, with no atom moved and the spins started along c. All the others leave it out. With Pa to Cm we haven't tested the coupling's effect on the formation energy against measurement, and it can differ much between functionals and between programs.", "The hull is built from a list of measured and predicted phases of these elements, in the same method. Most of those were relaxed by a learned potential and then loosely by DFT, which in a few left the potential's cell as it was.", "In our tests the cohesive energies of Th to Cm missed by up to 1 eV per atom.", "The formation energy is relative to bcc Rb, bcc Na, α-Np and solid Br₂.", "Our list of phases has no other structure of this formula, so none was compared.", "A partly filled 5f shell has several states in r²SCAN, and a calculation can end in one that is up to 0.1 eV per atom above the lowest, with another gap and another ranking of the magnetic orders.", "The moments on neptunium are the spins alone, without the orbital moment, which opposes the spin and is usually as large or larger. The real moments on neptunium, and their order, may be quite different, or they may vanish.", "Neptunium has no stable isotope, so this crystal is radioactive.", "With spin–orbit coupling a gap in r²SCAN+rVV10 is usually too narrow, so it needn't be nearer the real one than the gap without.", "r²SCAN+rVV10 can choose the wrong magnetic order, or give one to a crystal that really has none."], "caution": "Some of these results are doubtful; see the notes after them.", "values": {"formation_energy_eV_per_atom": -1.766, "energy_above_hull_meV_per_atom": 24, "cohesive_energy_eV_per_atom": 3.52, "band_gap_eV": 1.68, "gap_is_direct": true, "least_direct_gap_eV": 1.68, "density_g_per_cm3": 4.06, "volume_Å3_per_atom": 37.45, "magnetic_order": "ferromagnetic", "kind_of_order_is_decided_in_this_method": false, "net_moment_μB_per_formula_unit": 3.0, "formation_energy_with_spin_orbit_eV_per_atom": -1.761, "band_gap_with_spin_orbit_eV": 1.51, "dimensions_of_bonding": 3, "is_polar": false, "nearest_neighbours_Å": {"Np–Br": 2.77, "Na–Br": 2.93, "Rb–Br": 3.36}, "neighbours": {"Rb": "6 Br at 3.36 Å [RbBr₆ octahedron]", "Na": "6 Br at 2.93 Å [NaBr₆ octahedron, angles 80 to 97°]", "Np": "6 Br at 2.77 Å [NpBr₆ octahedron, angles 85 to 97°]", "Br": "1 Np at 2.77 Å, 1 Na at 2.93 Å and 1 Rb at 3.36 Å"}, "lowest_mixture_of_other_formulas": [{"formula": "Na2NpBr6", "space_group": "P-3m1", "share_of_atoms": 0.5, "formation_energy_eV_per_atom": -1.706, "structure_is_by_analogy": true}, {"formula": "Rb2NpBr6", "space_group": "P4/mnc", "share_of_atoms": 0.5, "formation_energy_eV_per_atom": -1.873, "structure_is_by_analogy": true}], "energy_above_that_mixture_meV_per_atom": 24}, "structure": {"cell": {"a": 7.434, "c": 14.085}, "sites": [["Rb", "2b", 0, 0, 0], ["Na", "2c", "1/3", "2/3", 0.25], ["Np", "2d", "2/3", "1/3", 0.25], ["Br", "12i", 0.0168, 0.3803, 0.6353]], "relaxed_in": "r²SCAN+rVV10", "before_relaxation": {"source": "a calculated one from the Alexandria database", "space_group": "P-31c", "cell": {"a": 7.591, "c": 14.893}, "sites": [["Rb", "2b", 0, 0, 0], ["Na", "2c", "1/3", "2/3", 0.25], ["Np", "2d", "2/3", "1/3", 0.25], ["Br", "12i", 0.0235, 0.3802, 0.6416]]}}, "notes_on_the_results": {"notes": ["Through its 6 Br, Na shares edges with 3 Np. Through its 6 Br, Np shares edges with 3 Na. That count leaves out Rb.", "The magnetic order is undecided, since the lowest states are too close to rank with confidence. The spins lie 7.4 Å or more apart and hardly couple, so they would be paramagnetic at all but the lowest temperatures.", "The gap depends on the order: in r²SCAN+rVV10 and on the same k-points, another state, with opposed spins and no net moment, has a gap that is 0.09 eV wider.", "The band gap is direct, at Γ. Both edges of the gap belong to the majority spin. r²SCAN puts the filled 5f levels of neptunium too high and the empty ones too low, so the real gap may be much wider than r²SCAN's, as it was by 1.5 to 2 eV in our tests of three dioxides."]}, "run_times": {"relaxation_and_ground_state": ["The learned potential PET-OMat, first guess at the structure, which DFT may not use (18 atoms): 17 s on 4 vCPUs (AMD EPYC).", "r²SCAN+rVV10 single point, 5 runs (18 atoms): from 54 s (12 k-points, light settings) to 2.2 min (18 k-points, spin-polarised) on 4 vCPUs (Intel Xeon), summing to 8.4 min.", "r²SCAN+rVV10 single point, 5 runs (spin-polarised, light settings): from 27 s (36 atoms, 6 k-points) to 1.9 min (36 atoms, 16 k-points) on 16 vCPUs, summing to 4.7 min.", "r²SCAN+rVV10 relaxation, 3 runs (18 atoms, spin-polarised): from 88 s (75 k-points, 2 steps) to 3.8 min (18 k-points, 11 steps) on 16 vCPUs (Intel Xeon), summing to 7.7 min.", "r²SCAN+rVV10 single point with band energies, 3 runs (18 atoms, spin-polarised): from 30 s (75 k-points, bands at 29 k-points) to 73 s (75 k-points, bands at 3 k-points) on 16 vCPUs, summing to 2.4 min.", "r²SCAN+rVV10+SOC single point with band energies, 2 runs (18 atoms, 12 k-points): 2.5 min (bands at 11 k-points) and 6.7 min (with a search for the band edges over many further k-points) on 16 vCPUs.", "Together these used 7.0 vCPU-hours."]}}